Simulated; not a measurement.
{"formula": "Pd4CuSb", "space_group": "C2/m", "property": "optical response and colour of a metal", "method": {"name": "r²SCAN", "program": "dft", "known_error": "In our tests on 21 metals, its reflectance near 633 nm missed the measured one by 4 percentage points in the median, but by 19 to 28 in copper, TiN and AuAl₂, and in an earlier test by 38 in VN."}, "notes": ["The spectrum is that of independent particles, without local fields or spin–orbit coupling. The free electrons' damping isn't calculated, but taken as 0.1 eV. The transitions between bands are smeared by 0.1 eV, and their lifetimes, which would smooth peaks and dips, are left out.", "A reflectance is a flat surface's at normal incidence, and the colour is that of its mirror reflection in daylight. They and ε are means over polarisations. The film is free-standing and has that mean ε, and the sunlight is AM1.5G. The sphere is far smaller than the wavelength, and a value for a range is a mean over photon energy.", "The lowest plasmon is taken as the first energy at which ε₁ rises through zero with an ε₂ under 2, or under 5 if that zero is sharp."], "values": {"unscreened_plasma_energy_of_free_electrons_eV": 5.56, "least_unscreened_plasma_energy_over_polarisations_eV": 4.63, "polarisation_of_plasmon_and_onset": "in the direction in which the crystal conducts best", "lowest_plasmon_eV": null, "interband_onset_eV": null, "reflectance_percent": {"450 nm": 54, "550 nm": 58, "633 nm": 62, "650 nm": 63}, "permittivity_at_633_nm": {"ε1": -8.0, "ε2": 16}, "interband_ε2": {"0.5 eV": 85, "0.75 eV": 46, "1 eV": 34, "1.25 eV": 27, "1.5 eV": 20, "2 eV": 15, "3 eV": 9.6, "5 eV": 5.8}, "plasmonic_quality_−ε1/ε2_at_633_nm": 0.5, "colour_CIELAB": {"L*": 81, "a*": 1, "b*": 5, "C*": 5}, "sunlight_absorbed_by_an_opaque_piece_percent": 33, "daylight_through_a_10_nm_film_percent": 29, "width_of_hyperbolic_range_eV": 0.0, "absorption_of_a_small_sphere_in_water_um2_per_um3": {"400 to 700 nm": 21, "700 to 1350 nm": 4.6}, "mean_interband_ε2_from_800_to_2500_nm": 38}, "structure": {"cell": {"a": 8.966, "b": 3.827, "c": 5.644, "beta": 108.76}, "sites": [["Pd", "4i", 0.3329, 0, 0.1642], ["Pd", "4i", 0.3422, 0, 0.6761], ["Cu", "2a", 0, 0, 0], ["Sb", "2c", 0, 0, 0.5]], "relaxed_in": "r²SCAN", "starting_structure": "a calculated one from the Alexandria database"}, "ground_state": {"method": "r²SCAN", "program": "dft", "energy_above_hull_meV_per_atom": 59, "magnetic_order": "none"}, "notes_on_the_results": {"notes": ["The free electrons' plasma energy is 5.56 eV (6.1 along a, 5.9 along b and 4.6 perpendicular to the ab plane). The plasmon is given for light polarised in the direction in which the crystal conducts best. That polarisation's ε₁ first rises through zero at 5.80 eV, but with an ε₂ of 4.7 that is too damped to count as a plasmon. With such a loss a zero counts only if its width is under a fifth of its energy, and this one's width is 5.43 eV. That polarisation has no plasmon up to 24 eV.", "For light polarised in the direction in which the crystal conducts best, the ε₂ of the transitions between bands is already over 1 at 0.3 eV, the lowest energy that is looked at, so no onset is given.", "At 633 nm, depending on the polarisation, the reflectance runs from 58 to 64%, a contrast of 5 points by the unrounded values.", "The absorption of a small sphere of it in water has no strong, clear peak between 0.5 and 5 eV, but rises to 73 μm² per μm³ by 5 eV. The sphere's plasmon needs ε₁ near −3.5 and a small ε₂.", "From 6.32 eV to 7.88 eV, ε₁ is negative for one polarisation and positive for another, and that is the widest of several such stretches. But to count as hyperbolic it has to be larger in size than ε₂ in both, and no such range is 0.05 eV wide. Within that stretch it comes nearest at 6.86 eV, where ε is −0.58 + 5.1i along b and 0.52 + 4.5i at 6° from a.", "The remaining notes are on the crystal's structure and ground state.", "Another structure of this formula, one from Alexandria in space group C2/m too but with its atoms arranged differently, lies 27 meV per atom below the crystal."]}, "run_times": {"this_property": ["r²SCAN single point with independent-particle optics (6 atoms, 672 k-points, 336-point k-mesh for the optics, 103 bands, k·p interpolation between the k-points): 3.5 min on 4 vCPUs (Intel Xeon)."]}}